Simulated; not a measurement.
{"formula": "ZrRhAl5", "space_group": "P4/mmm", "property": "relaxed structure and formation energy", "method": {"name": "r²SCAN", "program": "dft", "known_error": "On alloys and other crystals with few anions or none in our tests, it missed measured formation enthalpies by 0.05 eV per atom and volumes by 1.5% on average. Its competing phases and elements may have used any of our builds. Put on one zero, their energies agreed within 0.13 meV per atom in nine of ten, but about one magnetic run in fifty ended in another state."}, "notes": ["A learned potential took the relaxation's first steps, and DFT finished it. No distortion of lower symmetry was looked for, except any that an order of spins or orbitals brings, so the crystal may be unstable against one.", "The hull is built from a list of measured and predicted phases of these elements, in the same method. Most of those were relaxed by a learned potential and then loosely by DFT, which in a few left the potential's cell as it was.", "In our tests the cohesive energies of 22 transition metals missed by 0.4 eV per atom on average, and a compound carries its elements' errors in proportion.", "The states at the Fermi level are averaged over about 0.1 eV.", "A label such as Al1 counts that element's sites, in the structure's order.", "The formation energy is relative to ω-Zr (lower in r²SCAN than its usual form), fcc Rh and fcc Al.", "Our list of phases has no other structure of this formula, so none was compared."], "structure": {"cell": {"a": 4.178, "c": 6.753}, "sites": [["Zr", "1a", 0, 0, 0], ["Rh", "1b", 0, 0, 0.5], ["Al", "1c", 0.5, 0.5, 0], ["Al", "4i", 0, 0.5, 0.2979]], "relaxed_in": "r²SCAN", "before_relaxation": {"source": "a calculated one, made by putting other elements into a structure from the Materials Project or the Crystallography Open Database and relaxing it with the learned potential PET-OMat", "space_group": "P4/mmm", "cell": {"a": 4.208, "c": 6.757}, "sites": [["Zr", "1a", 0, 0, 0], ["Rh", "1b", 0, 0, 0.5], ["Al", "1c", 0.5, 0.5, 0], ["Al", "4i", 0, 0.5, 0.2975]]}}, "values": {"formation_energy_eV_per_atom": -0.685, "energy_above_hull_meV_per_atom": 6, "cohesive_energy_eV_per_atom": 4.84, "band_gap_eV": 0.0, "states_at_fermi_level_per_eV_per_atom": 0.28, "unenhanced_sommerfeld_coefficient_mJ_per_K2_per_mol_of_atoms": 0.65, "density_g_per_cm3": 4.64, "volume_Å3_per_atom": 16.84, "magnetic_order": "none", "dimensions_of_bonding": 3, "is_polar": false, "nearest_neighbours_Å": {"Rh–Al": 2.5, "Al–Al": 2.73, "Zr–Al": 2.9}, "neighbours": {"Zr": "12 Al (8 at 2.90 and 4 at 2.95 Å) and 2 Rh at 3.38 Å", "Rh": "8 Al at 2.50 Å and 2 Zr at 3.38 Å", "Al1": "8 Al at 2.90 Å and 4 Zr at 2.95 Å [cuboctahedron]", "Al2": "2 Rh at 2.50 Å, 7 Al (1 at 2.73, 2 at 2.90 and 4 at 2.95 Å) and 2 Zr at 2.90 Å"}, "lowest_mixture_of_other_formulas": [{"formula": "ZrAl3", "space_group": "I4/mmm", "share_of_atoms": 0.444, "formation_energy_eV_per_atom": -0.525, "structure_is_from": "the Materials Project"}, {"formula": "Rh2Al5", "space_group": "P6_3/mmc", "share_of_atoms": 0.333, "formation_energy_eV_per_atom": -0.797, "structure_is_from": "the Materials Project"}, {"formula": "Zr2Rh3Al9", "space_group": "C2/c", "share_of_atoms": 0.222, "formation_energy_eV_per_atom": -0.866, "structure_is_from": "Alexandria"}], "energy_above_that_mixture_meV_per_atom": 6}, "notes_on_the_results": {"notes": ["The relaxed crystal is itself among the listed phases, one from OQMD.", "No lower state came from starting with parallel or opposed spins."]}, "run_times": {"relaxation_and_ground_state": ["The learned potential PET-MAD, first guess at the structure, which DFT may not use (7 atoms): 13 s on 4 vCPUs (AMD EPYC).", "r²SCAN single point, 10 runs: from 6 s (7 atoms, 294 k-points, light settings) to 20 s (14 atoms, 144 k-points, spin-polarised, light settings) on 4 vCPUs (AMD EPYC), summing to 1.8 min.", "r²SCAN relaxation (7 atoms, 384 k-points, 4 steps): 15 s on 4 vCPUs (AMD EPYC).", "r²SCAN relaxation (7 atoms, 720 k-points, 4 steps): 7 s on 16 vCPUs (AMD EPYC).", "r²SCAN single point with band energies (7 atoms, 384 k-points, bands at 186 k-points): 12 s on 4 vCPUs (AMD EPYC).", "Together these used 12 vCPU-minutes."]}}